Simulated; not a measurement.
{"formula": "BaSr2In2", "space_group": "P4/mbm", "property": "electric field gradients and quadrupole couplings", "method": {"name": "r²SCAN", "program": "dft", "known_error": "In our tests on 74 crystals, none a known magnet or with a U, 83 quadrupole couplings lay typically 10% from the measured ones, but small ones can be far off, and in four salts with nearly degenerate d orbitals Fe's Mössbauer splittings were mostly 1.6 to 3 times too large."}, "notes": ["The gradients are for atoms at rest. Vzz is the tensor's principal value of largest size. A coupling is the size of eQVzz/h, for the isotope's tabulated quadrupole moment Q (Stone, IAEA, INDC(NDS)-0833, 2021).", "Spin–orbit coupling is left out, which can move the gradients at and beside In. In our tests it moved some heavy elements' by next to nothing, and Bi's in Bi₂Se₃ by over half.", "The gradients are those of the magnetic state, whose order, uneven filling of the orbitals or slight distortion can give a site a gradient or an asymmetry that the structure's symmetry forbids. Where it makes a site's atoms differ, the largest is given. An NQR line leaves out the hyperfine field of that order, which would split it."], "caution": "Some of these results are doubtful; see the notes after them.", "values": {"sites": {"Ba": {"Vzz_1e21_V_per_m2": 7.1, "asymmetry": 0.0, "isotope": "137Ba", "quadrupole_coupling_size_MHz": 40.5, "highest_NQR_line_MHz": 20.3}, "Sr": {"Vzz_1e21_V_per_m2": 2.34, "asymmetry": 0.55, "isotope": "87Sr", "quadrupole_coupling_size_MHz": 17.2, "highest_NQR_line_MHz": 2.8}, "In": {"Vzz_1e21_V_per_m2": 8.93, "asymmetry": 0.21, "Vzz_axis": "along c", "isotope": "115In", "quadrupole_coupling_size_MHz": 167, "highest_NQR_line_MHz": 27.7}}}, "structure": {"cell": {"a": 9.883, "c": 3.818}, "sites": [["Ba", "2a", 0, 0, 0], ["Sr", "4g", 0.129, 0.629, 0], ["In", "4h", 0.3305, 0.8305, 0.5]], "relaxed_in": "r²SCAN", "starting_structure": "a calculated one from the Alexandria database"}, "ground_state": {"method": "r²SCAN", "program": "dft", "energy_above_hull_meV_per_atom": 57, "magnetic_order": "ferromagnetic", "kind_of_order_is_decided_in_this_method": false}, "notes_on_the_results": {"notes": ["At In, a coarser mesh of k-points changes the gradient by 6%.", "By Löwdin's projections, In's p orbital along the axis of Vzz holds 0.64 electrons, and the two across it 0.81 each on average. These counts move charge from anions to cations, so they compare only between sites with like neighbours, and to about 0.03 electron. In our tests an imbalance of under 0.2 electron followed the gradient poorly.", "At Ba and Sr, a coarser mesh of k-points may change the gradient by up to a quarter, or by 0.04 × 10²¹ V/m² where it is small.", "The remaining notes are on the crystal's structure and ground state.", "The magnetic order is undecided, since the lowest states are too close to rank with confidence. DFT often gives a metal weak moments that the real one lacks, so this one's may not be real."]}, "run_times": {"this_property": ["r²SCAN single point with electric field gradients, 2 runs (10 atoms, spin-polarised): 48 s (500 k-points) and 87 s (1,078 k-points) on 16 vCPUs (AMD EPYC).", "r²SCAN single point (10 atoms, 252 k-points, spin-polarised): 49 s on 16 vCPUs (AMD EPYC).", "Together these used 49 vCPU-minutes."]}}